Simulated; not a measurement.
{"formula": "Ag2HgBr3Cl", "space_group": "Cm", "property": "spin–orbit splittings at the band edges", "method": {"name": "r²SCAN with spin–orbit coupling", "program": "dft", "known_error": "In our tests on 11 semiconductors with no atom heavier than tellurium, r²SCAN's split-off energies were typically 5% under the measured ones (in Carrier and Wei, arXiv:cond-mat/0403409), while its gaps are usually too narrow, and its spin splittings have had only one test against measurement (Sakano et al., arXiv:1205.3005)."}, "notes": ["The bands, and so the gap, were made self-consistent with spin–orbit coupling, with no atom moved.", "Coordinates of k are in the reciprocal axes of the conventional cell.", "The remaining notes are on the crystal's structure and ground state.", "r²SCAN+rVV10 puts Cu's and Ag's filled d levels too high, so such a compound's gap is typically 1 to 2 eV too narrow, and can close."], "caution": "Some of these results are doubtful; see the notes after them.", "values": {"r²SCAN_gap_without_the_coupling_eV": 1.13, "r²SCAN_gap_with_the_coupling_eV": 1.11, "valence_top_at": "near k = (0.15, 0.15, 0.08)", "conduction_bottom_at": "Γ", "valence_spin_splitting_meV": 36, "conduction_spin_splitting_meV": 0, "conduction_spin_splitting_coefficient_α_eV_Å": 0.06}, "structure": {"cell": {"a": 13.982, "b": 4.215, "c": 6.859, "beta": 115.16}, "sites": [["Ag", "2a", 0, 0, 0], ["Ag", "2a", 0.2506, 0, 0.2409], ["Hg", "2a", 0.525, 0, 0.5512], ["Br", "2a", 0.3877, 0, 0.7144], ["Br", "2a", 0.6305, 0, 0.3166], ["Br", "2a", 0.8796, 0, 0.2244], ["Cl", "2a", 0.1368, 0, 0.8126]], "relaxed_in": "r²SCAN+rVV10", "starting_structure": "a calculated one from the Open Quantum Materials Database"}, "ground_state": {"method": "r²SCAN+rVV10", "program": "dft", "energy_above_hull_meV_per_atom": 25, "magnetic_order": "none"}, "notes_on_the_results": {"notes": ["r²SCAN's gap with the coupling, 1.11 eV, is well under HSE06's with spin–orbit coupling, 1.90, which can make the spin splittings many times too large.", "Without the coupling, neither edge is a threefold level that lies clear of the other bands, so no split-off energy is given.", "Spins at the valence edge: the band's two branches lie 36 meV apart, with their spins roughly along [0 1 −1]. The edge is a valley away from the k-points at which time reversal makes them meet, so it has no linear coefficient. Of such points the band comes nearest to the edge at Γ, 29 meV lower, near which its branches part by 2αk, with α of 0.18 eV Å along [0 1 0] and next to nothing across it.", "Spins at the conduction edge: the band's two branches lie within 1 meV of each other. Near Γ they part by 2αk, with a linear coefficient α of 0.06 eV Å roughly along [0 0 1], under 0.05 along [0 1 0], and next to nothing at right angles to both. The spins mix Rashba's pattern with Dresselhaus's. Their component along any one axis makes up at most 80% of their squared length, with each direction of k weighted by its splitting squared. Rashba's pattern makes up 78% of the spins' squared length, with the same weights.", "The remaining notes are on the crystal's structure and ground state.", "The crystal's relaxation moved far from the starting structure.", "The crystal's relaxation began in space group P1 with 7 atoms in the primitive cell, and ended within 0.03 Å of the higher symmetry of space group Cm."]}, "run_times": {"this_property": ["r²SCAN single point, 2 runs (7 atoms): 13 s (60 k-points) and 17 s (225 k-points) on 4 vCPUs.", "r²SCAN single point with band energies (7 atoms, 60 k-points, bands at 185 k-points): 10 s on 16 vCPUs (Intel Xeon).", "r²SCAN single point with band energies, 2 runs (7 atoms, 60 k-points): 20 s (bands at 52 k-points) and 28 s (bands at 30 k-points) on 4 vCPUs (Intel Xeon).", "r²SCAN+SOC single point with band energies (7 atoms, 60 k-points, with a search for the band edges over many further k-points): 54 s on 16 vCPUs (Intel Xeon).", "Together these used 22 vCPU-minutes."]}}